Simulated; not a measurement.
{"formula": "Sr6Sn2Ge", "space_group": "P-62m", "property": "orbital make-up of the electronic states", "method": {"name": "r²SCAN, with Löwdin's projections of the states", "program": "our DFT code", "known_error": "In our tests on 61 crystals, our DFT code and VASP agreed within 0.05 eV on a centre and 1 point on a share nine times in ten, but another choice of orbitals often changes a share by 10 to 60% of itself, and typically moves a centre by 0.1 eV, or by 0.3 for an early metal's d and 0.7 for a metal's p."}, "notes": ["Our DFT code projects the states on free atoms' orbitals, made orthogonal by Löwdin's method, and our own script averages over energy, so counts and shares are approximate.", "A shell's centre is the mean energy of the middle 80% of its filled states, over all its element's atoms, and its marks are the means around their 10% and 90% points. Its count includes its share of the bonds, so a formally empty shell has one too.", "Energies are from the Fermi level, and states are counted down to −17 eV. A shell may have gaps between its marks, so its centre is a mean and needn't be a level. Weight in a distant band can pull a mark far out, and the centre too.", "Densities of states are of both spins, and are converged to about 5%, except beside narrow peaks and in dips. Those at the Fermi level are averaged over about 0.1 eV, so beside a steep edge they take in its tail.", "The rest of the states lies in shells that aren't named, such as most elements' outer s, or in no orbital, as between the atoms. Most metals' empty p shells aren't projected on, so their neighbours' counts and shares take in part of that weight.", "The empty d shell of Sr is projected on for the shares, and not for the counts.", "The d shell of Sr is wide enough to take in part of the neighbours' states, so its weight at the Fermi level can be too high.", "These states are calculated without spin–orbit coupling, which would split Sn 5p."], "caution": "The crystal's structure or ground state is in some doubt; see the notes after the results.", "structure": {"cell": {"a": 8.745, "c": 5.015}, "sites": [["Sr", "3f", 0.249, 0, 0], ["Sr", "3g", 0.5862, 0, 0.5], ["Sn", "2c", "1/3", "2/3", 0], ["Ge", "1b", 0, 0, 0.5]], "relaxed_in": "r²SCAN", "starting_structure": "a calculated one from the Alexandria database"}, "values": {"filled_shells": {"Sn 5s": {"electrons_per_atom": 1.7, "centre_eV": -6.78, "lower_mark_eV": -7.0, "upper_mark_eV": -5.6}, "Sn 5p": {"electrons_per_atom": 4.4, "centre_eV": -1.31, "lower_mark_eV": -2.5, "upper_mark_eV": -0.6}, "Ge 4s": {"electrons_per_atom": 1.7, "centre_eV": -7.92, "lower_mark_eV": -8.0, "upper_mark_eV": -7.1}, "Ge 4p": {"electrons_per_atom": 4.4, "centre_eV": -1.66, "lower_mark_eV": -2.6, "upper_mark_eV": -1.0}}, "states_at_the_fermi_level_per_eV_per_atom": 0.015, "mean_states_per_eV_per_atom_in_ranges_from_the_fermi_level": {"−1.5 to 0 eV": 0.75, "−0.3 to 0 eV": 0.033, "0 to 0.3 eV": 0.064, "0 to 1.5 eV": 0.9}, "shares_at_the_fermi_level_percent": {"Sr 4d": 43, "Sn 5p": 39, "Ge 4p": 5, "Ge 4s": 2, "Sn 5s": 1, "the rest": 11}, "states_at_the_fermi_level_per_eV_per_atom_of_its_element": {"Sr 4d": 0.01, "Sn 5s": 0.0, "Sn 5p": 0.026, "Ge 4s": 0.002, "Ge 4p": 0.007}}, "ground_state": {"method": "r²SCAN", "program": "our DFT code", "energy_above_hull_meV_per_atom": 39, "magnetic_order": "none"}, "notes_on_the_results": {"notes": ["Within 1.5 eV of the Fermi level the density of states, per eV and atom and averaged over about 0.1 eV, is highest (1.53) at +0.85 eV. It stays above half of that from +0.43 to +1.43 eV. Within 1.5 eV of the Fermi level it is lowest (0.011) at −0.05 eV.", "The remaining notes are on the crystal's structure and ground state.", "The ground state's bands, in r²SCAN, touch or overlap only slightly, and that functional can close a real gap."]}, "run_times": {"this_property": ["Our DFT code, r²SCAN single point with density of states, 2 runs (9 atoms, 175 k-points, 1,053-point k-mesh for the density of states): 32 to 36 s each on 16 vCPUs (AMD EPYC).", "Of these, the runs added for the analysis of the shells (methods run: r²SCAN) used 8.5 vCPU-minutes.", "Of these, the runs added for the analysis of the Fermi level (methods run: r²SCAN) used 9.6 vCPU-minutes.", "A calculation may also rest on runs that weren't added for it."]}}